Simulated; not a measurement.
{"formula": "Ag3Au4Sn2", "space_group": "P-1", "property": "Mössbauer parameters", "of": {"nucleus": "119Sn"}, "method": {"name": "r²SCAN", "program": "dft", "known_error": "In our tests its isomer shifts missed 27 measured ones by 0.12 mm/s on average, and its splittings were typically a quarter off, and too large for tin(II)."}, "notes": ["The parameters are for atoms at rest. Velocities are for the γ ray of 23.87 keV. The splitting has the sign of eQVzz, for the excited level's tabulated quadrupole moment Q of −132 mb (Stone, IAEA, INDC(NDS)-0833, 2021).", "The isomer shift is against CaSnO₃ or SnO₂, from the density at the nucleus by a straight line that is fitted to the measured shifts of 27 sites. How well it ranks similar crystals hasn't been tested.", "Spin–orbit coupling is left out, which can move the gradients at and beside Au and Sn. In our tests it moved some heavy elements' by next to nothing, and Bi's in Bi₂Se₃ by over half.", "The remaining notes are on the crystal's structure and ground state.", "The crystal's structure is within 0.1 Å of space group C2/m."], "structure": {"cell": {"a": 4.383, "b": 4.979, "c": 8.835, "alpha": 79.26, "beta": 89.74, "gamma": 63.97}, "sites": [["Ag", "1a", 0, 0, 0], ["Ag", "2i", 0.3368, 0.3266, 0.4466], ["Au", "2i", 0.0076, 0.9866, 0.3398], ["Au", "2i", 0.3377, 0.3257, 0.1119], ["Sn", "2i", 0.3299, 0.3396, 0.78]], "relaxed_in": "r²SCAN", "starting_structure": "a calculated one from the Alexandria database"}, "values": {"sites": {"Sn": {"isomer_shift_mm_per_s": 2.3, "quadrupole_splitting_mm_per_s": -0.28, "Vzz_1e21_V_per_m2": 3.31, "asymmetry": 0.22, "Vzz_axis": "at 51° to its shortest bond (to Au)"}}}, "ground_state": {"method": "r²SCAN", "program": "dft", "energy_above_hull_meV_per_atom": 63, "magnetic_order": "none"}, "notes_on_the_results": {"notes": ["By Löwdin's projections, Sn's valence shell holds 1.71 s and 3.02 p electrons, of which the p orbital along the axis of Vzz holds 0.98 electrons, and the two across it 1.02 each on average. These counts move charge from anions to cations, so they compare only between sites with like neighbours, and to about 0.03 electron. In our tests an imbalance of under 0.2 electron followed the gradient poorly. In a few test crystals an s electron was worth about +3.6 mm/s of shift, and a p electron −0.4."]}, "run_times": {"this_property": ["r²SCAN single point with electric field gradients, 2 runs (9 atoms): 35 s (1,248 k-points) and 67 s (2,720 k-points) on 16 vCPUs (AMD EPYC).", "r²SCAN single point (9 atoms, 550 k-points): 35 s on 16 vCPUs (AMD EPYC).", "Together these used 37 vCPU-minutes."]}}